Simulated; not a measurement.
{"formula": "HgGaSeCl", "space_group": "P3m1", "property": "relaxed structure and formation energy", "method": {"name": "r²SCAN+rVV10", "program": "our DFT code", "known_error": "On layered crystals in our tests, it missed measured formation enthalpies by 0.08 eV per atom and volumes by 1.9% on average. Its competing phases and elements may have used any of our builds. Put on one zero, their energies agreed within 0.13 meV per atom in nine of ten, but about one magnetic run in fifty ended in another state."}, "notes": ["A learned potential took the relaxation's first steps, and DFT finished it. No distortion of lower symmetry was looked for, except any that an order of spins or orbitals brings, so the crystal may be unstable against one.", "The values with spin–orbit coupling rest on a further run, with no atom moved. All the others leave it out. In our tests on six compounds, our DFT code and VASP differed by 0.01 eV per atom on average in the coupling's effect on the formation energy.", "The hull is built from a list of measured and predicted phases of these elements, in the same method. Most of those were relaxed by a learned potential and then loosely by DFT, which in a few left the potential's cell as it was.", "Our list of phases has no other structure of this formula, so none was compared.", "The gap in r²SCAN+rVV10 is typically 20 to 30% too narrow, by our tests."], "caution": "Some of these results are doubtful; see the notes after them.", "values": {"formation_energy_eV_per_atom": -0.707, "energy_above_hull_meV_per_atom": 71, "cohesive_energy_eV_per_atom": 2.65, "band_gap_eV": 1.4, "gap_is_direct": false, "least_direct_gap_eV": 2.14, "density_g_per_cm3": 5.76, "volume_Å3_per_atom": 27.72, "magnetic_order": "none", "formation_energy_with_spin_orbit_eV_per_atom": -0.685, "band_gap_with_spin_orbit_eV": 1.39, "least_direct_gap_with_spin_orbit_eV": 2.1, "dimensions_of_bonding": 2, "is_polar": true, "nearest_neighbours_Å": {"Ga–Cl": 2.13, "Ga–Se": 2.43, "Hg–Cl": 3.56}, "neighbours": {"Hg": "3 Cl at 3.56 Å [HgCl₃, with angles of 63°]", "Ga": "1 Cl at 2.13 Å and 3 Se at 2.43 Å [GaClSe₃ tetrahedron, angles 101 to 117°]", "Se": "3 Ga at 2.43 Å", "Cl": "1 Ga at 2.13 Å and 3 Hg at 3.56 Å"}, "shortest_distances_of_other_pairs_Å": {"Hg–Se": 3.74, "Hg–Hg": 3.75, "Ga–Ga": 3.75}, "lowest_mixture_of_other_formulas": [{"formula": "GaSeCl", "space_group": "Pnnm", "share_of_atoms": 0.75, "formation_energy_eV_per_atom": -1.037, "structure_is_from": "the Materials Project"}, {"formula": "Hg", "share_of_atoms": 0.25}], "energy_above_that_mixture_meV_per_atom": 71}, "structure": {"cell": {"a": 3.746, "c": 9.124}, "sites": [["Hg", "1a", 0, 0, 0], ["Ga", "1b", "1/3", "2/3", 0.4563], ["Se", "1c", "2/3", "1/3", 0.3344], ["Cl", "1b", "1/3", "2/3", 0.6898]], "relaxed_in": "r²SCAN+rVV10", "before_relaxation": {"source": "a calculated one from the Alexandria database", "space_group": "Cm", "cell": {"a": 6.643, "b": 3.836, "c": 10.589, "beta": 101.39}, "sites": [["Hg", "2a", 0, 0, 0], ["Ga", "2a", 0.1931, 0, 0.5588], ["Se", "2a", 0.5606, 0, 0.6669], ["Cl", "2a", 0.129, 0, 0.3527]]}}, "notes_on_the_results": {"notes": ["The crystal's relaxation moved far from the starting structure.", "The crystal's relaxation began in space group Cm with 4 atoms in the primitive cell, and ended within 0.03 Å of the higher symmetry of space group P3m1.", "Through its 3 Cl, Hg shares corners with 6 Hg (Hg–Cl–Hg 63°) and 3 Ga. Through its 3 Se and 1 Cl, Ga shares corners with 3 Hg and 6 Ga (Ga–Se–Ga 101°).", "The strongest bonds, judged by their lengths, form layers, and the shortest contact between those is Hg–Se at 3.74 Å.", "The formation energy is relative to solid Hg, α-Ga, trigonal Se and Cl₂ molecules.", "No moments survive from a start with parallel spins.", "The band gap is indirect, from H to A. The least direct gap lies at M."]}, "run_times": {"relaxation_and_ground_state": ["The learned potential PET-MAD, first guess at the structure, which DFT may not use (4 atoms): 9 s on 4 vCPUs (Intel Xeon).", "Our DFT code, r²SCAN+rVV10 single point, 2 runs (4 atoms): 8 s (60 k-points) and 12 s (72 k-points, spin-polarised) on 4 vCPUs (Intel Xeon).", "Our DFT code, r²SCAN+rVV10 relaxation, 2 runs (4 atoms, 72 k-points): 16 s (5 steps) and 32 s (9 steps) on 4 vCPUs (Intel Xeon).", "Our DFT code, r²SCAN+rVV10 relaxation (4 atoms, 336 k-points, 5 steps): 19 s on 16 vCPUs (Intel Xeon).", "Our DFT code, r²SCAN+rVV10 single point with band energies, 3 runs (4 atoms, 72 k-points): from 10 s (bands at 45 k-points) to 22 s (bands at 165 k-points) on 4 vCPUs (Intel Xeon), summing to 44 s.", "Our DFT code, r²SCAN+rVV10+SOC single point with band energies (4 atoms, 60 k-points, bands at 11 k-points): 18 s on 4 vCPUs (Intel Xeon).", "Together these used 14 vCPU-minutes."]}}